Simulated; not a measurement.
{"formula": "Fe7ZnAl4", "space_group": "P-3m1", "property": "plasma frequency and Fermi velocity", "method": {"name": "r²SCAN", "program": "The DFT code and BoltzTraP2 26.3.1", "known_error": "In our tests on 28 metals, its plasma frequencies missed the measured ones by 13% in the median and were mostly too high, most of all in the magnets Fe and FeSn, at 1.7 and 2.6 times the measured."}, "notes": ["BoltzTraP2 interpolated the bands from 2891 irreducible k-points. The sums over the Fermi surface are at 300 K, without spin–orbit coupling. The plasma frequency is Drude's, unscreened. All electrons are taken to have one mean free path λ, which isn't calculated. Correlations that make electrons heavier are left out.", "These are the figures of the magnetic order that is given, and can change much with that order.", "The remaining notes are on the crystal's structure and ground state.", "r²SCAN puts the magnetic metals Cr, Fe and Co too low in energy beside many of their compounds, so one that has been made can seem unstable, most of all where that element is among its competing phases.", "r²SCAN can give a metal moments that are too large, or that the real one lacks, and can choose the wrong order."], "caution": "The crystal's structure or ground state is in some doubt; see the notes after the results.", "values": {"plasma_frequency_eV": 5.53, "rms_fermi_velocity_1e5_m_per_s": 5.82, "resistivity_times_mean_free_path_1e-16_ohm_m2": 12.2, "lowest_plasma_frequency_eV": 5.11, "highest_plasma_frequency_eV": 5.73, "resistivity_times_mean_free_path_along_best_axis_1e-16_ohm_m2": 11.5, "resistivity_times_mean_free_path_along_worst_axis_1e-16_ohm_m2": 13.8, "spin_polarisation_of_current_percent": 87}, "structure": {"cell": {"a": 4.143, "c": 10.163}, "sites": [["Fe", "1a", 0, 0, 0], ["Fe", "2c", 0, 0, 0.2384], ["Fe", "2d", "1/3", "2/3", 0.1824], ["Fe", "2d", "1/3", "2/3", 0.4228], ["Zn", "1b", 0, 0, 0.5], ["Al", "2d", "1/3", "2/3", 0.6672], ["Al", "2d", "1/3", "2/3", 0.9225]], "relaxed_in": "r²SCAN", "starting_structure": "a calculated one from the Alexandria database"}, "ground_state": {"method": "r²SCAN", "program": "dft", "energy_above_hull_meV_per_atom": 56, "magnetic_order": "ferromagnetic"}, "notes_on_the_results": {"notes": ["The plasma frequency is 5.73 eV in the ab plane and 5.11 along c, with a root mean square of 5.53.", "The resistivity times λ is 11.5 × 10⁻¹⁶ Ω m² in the ab plane and 13.8 along c, with a harmonic mean of 12.2.", "The mean plasma frequency is 5.34 eV for the majority spin and 1.43 eV for the minority spin, which add in squares. In these sums the two spins have 0.16 and 0.27 states per eV and atom, with root-mean-square velocities of 9.20 and 1.90 × 10⁵ m/s. With one relaxation time, the current's spin polarisation is 87%, in favour of the majority spin.", "The remaining notes are on the crystal's structure and ground state.", "In its magnetic order, a distortion strains the crystal by up to 2.2% and shifts atoms by up to 0.03 Å, which is averaged out in the structure that is given.", "The search for the ground state has two passes, and its times and messages cover both. That descent is used where it ends clearly lower. The competing phases had no such descent, so a magnetic one may have a lower state too, which would raise the crystal against it.", "The filling of the orbitals can lower the symmetry, and so split sites and k-points that would be equivalent. The space group, polarity and names of k-points here are those of the structure with any slight distortion averaged out. To within 0.01 Å, the relaxed atoms themselves have the space group C2/m."]}, "run_times": {"this_property": ["r²SCAN single point with band energies, 15 runs (12 atoms, 576 k-points, spin-polarised): from 1.9 min (bands at 413 k-points) to 4.2 min (bands at 382 k-points) on 4 vCPUs (Intel Xeon), summing to 43 min.", "BoltzTraP2, band interpolation and Boltzmann transport, 4 runs (12 atoms, 16 bands): from 33 s (138 irreducible k-points) to 83 s (2,891 irreducible k-points) on 4 vCPUs (AMD EPYC), summing to 3.4 min.", "Together these used 3.1 vCPU-hours."]}}